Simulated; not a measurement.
{"series": "dissociative adsorption, as the reaction changes (crystal: Si; face: (001)-2×1; cover of the other sites: none; at the two atoms of one dimer (bare Si and bare Ga))", "what_changes": "the reaction", "about": "These values are gathered from the members' own records, and the series may have further members that aren't given here. A pair of members is compared in the methods that have both. The methods disagree on it if two put it in opposite orders, each by more than any stated margin, and it's otherwise too close to tell if one is within that margin. Signs are counted likewise. A percentage is null where the mean size is within the margin. Agreement between methods doesn't show that they're right.", "quantities": [{"quantity": "the barrier from the lowest earlier minimum on the surface to the saddle, in eV", "methods_and_checks": ["Plane-wave PAW DFT on slabs in the DFT code, with no zero-point terms. A learned potential proposed the structures, r²SCAN+rVV10 converged them, and any other method is a single point on those. This sort of step missed our check against measurements. Against 3 measured activation energies of hydrides' and HCl's sticking on Si(001) and Ge(001), with zero-point terms added and the lowest of our mechanisms for each, r²SCAN+rVV10 was off by 0.33 eV on average (98% of their mean size), and too low in each. On the same structures the error was 0.26 eV (77%) in HSE06-D3(BJ), 0.21 eV (62%) in rev-vdW-DF2, 0.19 eV (57%) in RPBE. An apparent activation energy of sticking is only a rough measure of the saddle's energy from the gas. RPBE has no dispersion term, so can put a state that dispersion binds, as it does a large adsorbed molecule, far too high. The methods' agreement is therefore also counted without it."], "members": [{"member": "AsH₃(g) → AsH₂* + H*", "note": "Its own record lists a doubt.", "r²SCAN+rVV10": 0.95, "HSE06-D3(BJ)": 1.06, "rev-vdW-DF2": 0.82, "RPBE": 0.82}, {"member": "BH₃(g) → BH₂* + H*", "note": "Its own record lists a doubt. In its lowest product a fragment is also bonded to a further atom of the surface, and other members may have missed such a form. Its reaction energy is for the product in which BH₂ goes to the Ga atom and H to the Si atom, and its other values are for a path on which BH₂ goes to the Si atom and H to the Ga atom.", "r²SCAN+rVV10": 0.49, "HSE06-D3(BJ)": 0.53, "rev-vdW-DF2": 0.49, "RPBE": 0.5}, {"member": "GeH₄(g) → GeH₃* + H*", "r²SCAN+rVV10": 0.57, "HSE06-D3(BJ)": 0.66, "rev-vdW-DF2": 0.5, "RPBE": 0.48}, {"member": "PH₃(g) → PH₂* + H*", "note": "Its own record lists a doubt. Its reaction energy is for the product in which PH₂ goes to the Ga atom and H to the Si atom, and its other values are for a path on which PH₂ goes to the Si atom and H to the Ga atom.", "r²SCAN+rVV10": 1.19, "HSE06-D3(BJ)": 1.28, "rev-vdW-DF2": 1.08, "RPBE": 1.08}, {"member": "SiH₂Cl₂(g) → SiHCl₂* + H*", "note": "Its own record lists a doubt. Its reaction energy is for the product in which SiHCl₂ goes to the Ga atom and H to the Si atom, and its other values are for a path on which SiHCl₂ goes to the Si atom and H to the Ga atom.", "r²SCAN+rVV10": 0.7, "HSE06-D3(BJ)": 0.77, "rev-vdW-DF2": 0.68, "RPBE": 0.62}, {"member": "SiH₃CH₃(g) → SiH₂CH₃* + H*", "note": "Its own record lists a doubt. Its reaction energy is for the product in which SiH₂CH₃ goes to the Ga atom and H to the Si atom, and its other values are for a path on which SiH₂CH₃ goes to the Si atom and H to the Ga atom.", "r²SCAN+rVV10": 0.68, "HSE06-D3(BJ)": 0.76, "rev-vdW-DF2": 0.72, "RPBE": 0.66}, {"member": "SiH₄(g) → SiH₃* + H*", "note": "Its own record lists a doubt. Its reaction energy is for the product in which SiH₃ goes to the Ga atom and H to the Si atom, and its other values are for a path on which SiH₃ goes to the Si atom and H to the Ga atom.", "r²SCAN+rVV10": 0.68, "HSE06-D3(BJ)": 0.79, "rev-vdW-DF2": 0.73, "RPBE": 0.56}, {"member": "Si₂H₆(g) → Si₂H₅* + H*", "note": "Its own record lists a doubt. The program warned of one of its states in HSE06-D3(BJ).", "r²SCAN+rVV10": 0.43, "HSE06-D3(BJ)": 0.5, "rev-vdW-DF2": 0.42, "RPBE": 0.45}], "agreement": {"margin": 0.03, "all methods but RPBE": {"on_each_member's_sign": {"agree": 8, "disagree": 0}, "on_each_pair's_order": {"agree": 23, "disagree": 0, "too_close_to_tell": 5}}, "all methods": {"on_each_member's_sign": {"agree": 8, "disagree": 0}, "on_each_pair's_order": {"agree": 22, "disagree": 1, "too_close_to_tell": 5}}, "HSE06-D3(BJ) against r²SCAN+rVV10": {"on_each_member's_sign": {"agree": 8, "disagree": 0}, "on_each_pair's_order": {"agree": 24, "disagree": 0, "too_close_to_tell": 4}, "mean_difference": 0.0825, "mean_absolute_difference_as_percent_of_the_mean_size": 11.6, "mean_absolute_difference_in_changes_between_members_as_percent_of_their_mean_size": 9.5}, "rev-vdW-DF2 against r²SCAN+rVV10": {"on_each_member's_sign": {"agree": 8, "disagree": 0}, "on_each_pair's_order": {"agree": 24, "disagree": 0, "too_close_to_tell": 4}, "mean_difference": -0.0312, "mean_absolute_difference_as_percent_of_the_mean_size": 7.6, "mean_absolute_difference_in_changes_between_members_as_percent_of_their_mean_size": 27.8}, "RPBE against r²SCAN+rVV10": {"on_each_member's_sign": {"agree": 8, "disagree": 0}, "on_each_pair's_order": {"agree": 23, "disagree": 0, "too_close_to_tell": 5}, "mean_difference": -0.065, "mean_absolute_difference_as_percent_of_the_mean_size": 10.2, "mean_absolute_difference_in_changes_between_members_as_percent_of_their_mean_size": 24.7}}}, {"quantity": "the largest rise on the whole way from the reactants to the products, any desorption included, in eV", "methods_and_checks": ["Plane-wave PAW DFT on slabs in the DFT code, with no zero-point terms. A learned potential proposed the structures, r²SCAN+rVV10 converged them, and any other method is a single point on those. This sort of step missed our check against measurements. Against 3 measured activation energies of hydrides' and HCl's sticking on Si(001) and Ge(001), with zero-point terms added and the lowest of our mechanisms for each, r²SCAN+rVV10 was off by 0.33 eV on average (98% of their mean size), and too low in each. On the same structures the error was 0.26 eV (77%) in HSE06-D3(BJ), 0.21 eV (62%) in rev-vdW-DF2, 0.19 eV (57%) in RPBE. An apparent activation energy of sticking is only a rough measure of the saddle's energy from the gas. RPBE has no dispersion term, so can put a state that dispersion binds, as it does a large adsorbed molecule, far too high. The methods' agreement is therefore also counted without it."], "members": [{"member": "AsH₃(g) → AsH₂* + H*", "note": "Its own record lists a doubt.", "r²SCAN+rVV10": 0.95, "HSE06-D3(BJ)": 1.06, "rev-vdW-DF2": 0.82, "RPBE": 0.82}, {"member": "BH₃(g) → BH₂* + H*", "note": "Its own record lists a doubt. In its lowest product a fragment is also bonded to a further atom of the surface, and other members may have missed such a form. Its reaction energy is for the product in which BH₂ goes to the Ga atom and H to the Si atom, and its other values are for a path on which BH₂ goes to the Si atom and H to the Ga atom.", "r²SCAN+rVV10": 0.49, "HSE06-D3(BJ)": 0.53, "rev-vdW-DF2": 0.49, "RPBE": 0.5}, {"member": "GeH₄(g) → GeH₃* + H*", "r²SCAN+rVV10": 0.57, "HSE06-D3(BJ)": 0.66, "rev-vdW-DF2": 0.5, "RPBE": 0.53}, {"member": "PH₃(g) → PH₂* + H*", "note": "Its own record lists a doubt. Its reaction energy is for the product in which PH₂ goes to the Ga atom and H to the Si atom, and its other values are for a path on which PH₂ goes to the Si atom and H to the Ga atom.", "r²SCAN+rVV10": 1.19, "HSE06-D3(BJ)": 1.28, "rev-vdW-DF2": 1.08, "RPBE": 1.08}, {"member": "SiH₂Cl₂(g) → SiHCl₂* + H*", "note": "Its own record lists a doubt. Its reaction energy is for the product in which SiHCl₂ goes to the Ga atom and H to the Si atom, and its other values are for a path on which SiHCl₂ goes to the Si atom and H to the Ga atom.", "r²SCAN+rVV10": 0.7, "HSE06-D3(BJ)": 0.77, "rev-vdW-DF2": 0.68, "RPBE": 0.75}, {"member": "SiH₃CH₃(g) → SiH₂CH₃* + H*", "note": "Its own record lists a doubt. Its reaction energy is for the product in which SiH₂CH₃ goes to the Ga atom and H to the Si atom, and its other values are for a path on which SiH₂CH₃ goes to the Si atom and H to the Ga atom.", "r²SCAN+rVV10": 0.68, "HSE06-D3(BJ)": 0.76, "rev-vdW-DF2": 0.72, "RPBE": 0.72}, {"member": "SiH₄(g) → SiH₃* + H*", "note": "Its own record lists a doubt. Its reaction energy is for the product in which SiH₃ goes to the Ga atom and H to the Si atom, and its other values are for a path on which SiH₃ goes to the Si atom and H to the Ga atom.", "r²SCAN+rVV10": 0.68, "HSE06-D3(BJ)": 0.79, "rev-vdW-DF2": 0.73, "RPBE": 0.71}, {"member": "Si₂H₆(g) → Si₂H₅* + H*", "note": "Its own record lists a doubt. The program warned of one of its states in HSE06-D3(BJ).", "r²SCAN+rVV10": 0.43, "HSE06-D3(BJ)": 0.5, "rev-vdW-DF2": 0.42, "RPBE": 0.53}], "agreement": {"margin": 0.03, "all methods but RPBE": {"on_each_member's_sign": {"agree": 8, "disagree": 0}, "on_each_pair's_order": {"agree": 23, "disagree": 0, "too_close_to_tell": 5}}, "all methods": {"on_each_member's_sign": {"agree": 8, "disagree": 0}, "on_each_pair's_order": {"agree": 22, "disagree": 1, "too_close_to_tell": 5}}, "HSE06-D3(BJ) against r²SCAN+rVV10": {"on_each_member's_sign": {"agree": 8, "disagree": 0}, "on_each_pair's_order": {"agree": 24, "disagree": 0, "too_close_to_tell": 4}, "mean_difference": 0.0825, "mean_absolute_difference_as_percent_of_the_mean_size": 11.6, "mean_absolute_difference_in_changes_between_members_as_percent_of_their_mean_size": 9.5}, "rev-vdW-DF2 against r²SCAN+rVV10": {"on_each_member's_sign": {"agree": 8, "disagree": 0}, "on_each_pair's_order": {"agree": 24, "disagree": 0, "too_close_to_tell": 4}, "mean_difference": -0.0312, "mean_absolute_difference_as_percent_of_the_mean_size": 7.6, "mean_absolute_difference_in_changes_between_members_as_percent_of_their_mean_size": 27.8}, "RPBE against r²SCAN+rVV10": {"on_each_member's_sign": {"agree": 8, "disagree": 0}, "on_each_pair's_order": {"agree": 22, "disagree": 0, "too_close_to_tell": 6}, "mean_difference": -0.00625, "mean_absolute_difference_as_percent_of_the_mean_size": 9.0, "mean_absolute_difference_in_changes_between_members_as_percent_of_their_mean_size": 33.3}}}, {"quantity": "the saddle's energy from the gas, in eV", "methods_and_checks": ["Plane-wave PAW DFT on slabs in the DFT code, with no zero-point terms. A learned potential proposed the structures, r²SCAN+rVV10 converged them, and any other method is a single point on those. This sort of step missed our check against measurements. Against 3 measured activation energies of hydrides' and HCl's sticking on Si(001) and Ge(001), with zero-point terms added and the lowest of our mechanisms for each, r²SCAN+rVV10 was off by 0.33 eV on average (98% of their mean size), and too low in each. On the same structures the error was 0.26 eV (77%) in HSE06-D3(BJ), 0.21 eV (62%) in rev-vdW-DF2, 0.19 eV (57%) in RPBE. An apparent activation energy of sticking is only a rough measure of the saddle's energy from the gas. RPBE has no dispersion term, so can put a state that dispersion binds, as it does a large adsorbed molecule, far too high. The methods' agreement is therefore also counted without it."], "members": [{"member": "AsH₃(g) → AsH₂* + H*", "note": "Its own record lists a doubt.", "r²SCAN+rVV10": 0.03, "HSE06-D3(BJ)": -0.03, "rev-vdW-DF2": 0.06, "RPBE": 0.44}, {"member": "BH₃(g) → BH₂* + H*", "note": "Its own record lists a doubt. In its lowest product a fragment is also bonded to a further atom of the surface, and other members may have missed such a form. Its reaction energy is for the product in which BH₂ goes to the Ga atom and H to the Si atom, and its other values are for a path on which BH₂ goes to the Si atom and H to the Ga atom.", "r²SCAN+rVV10": -1.24, "HSE06-D3(BJ)": -1.17, "rev-vdW-DF2": -1.1, "RPBE": -0.76}, {"member": "GeH₄(g) → GeH₃* + H*", "r²SCAN+rVV10": 0.17, "HSE06-D3(BJ)": 0.15, "rev-vdW-DF2": 0.15, "RPBE": 0.53}, {"member": "PH₃(g) → PH₂* + H*", "note": "Its own record lists a doubt. Its reaction energy is for the product in which PH₂ goes to the Ga atom and H to the Si atom, and its other values are for a path on which PH₂ goes to the Si atom and H to the Ga atom.", "r²SCAN+rVV10": -0.02, "HSE06-D3(BJ)": -0.04, "rev-vdW-DF2": 0.03, "RPBE": 0.44}, {"member": "SiH₂Cl₂(g) → SiHCl₂* + H*", "note": "Its own record lists a doubt. Its reaction energy is for the product in which SiHCl₂ goes to the Ga atom and H to the Si atom, and its other values are for a path on which SiHCl₂ goes to the Si atom and H to the Ga atom.", "r²SCAN+rVV10": 0.18, "HSE06-D3(BJ)": 0.09, "rev-vdW-DF2": 0.21, "RPBE": 0.75}, {"member": "SiH₃CH₃(g) → SiH₂CH₃* + H*", "note": "Its own record lists a doubt. Its reaction energy is for the product in which SiH₂CH₃ goes to the Ga atom and H to the Si atom, and its other values are for a path on which SiH₂CH₃ goes to the Si atom and H to the Ga atom.", "r²SCAN+rVV10": 0.14, "HSE06-D3(BJ)": 0.08, "rev-vdW-DF2": 0.24, "RPBE": 0.72}, {"member": "SiH₄(g) → SiH₃* + H*", "note": "Its own record lists a doubt. Its reaction energy is for the product in which SiH₃ goes to the Ga atom and H to the Si atom, and its other values are for a path on which SiH₃ goes to the Si atom and H to the Ga atom.", "r²SCAN+rVV10": 0.24, "HSE06-D3(BJ)": 0.22, "rev-vdW-DF2": 0.34, "RPBE": 0.71}, {"member": "Si₂H₆(g) → Si₂H₅* + H*", "note": "Its own record lists a doubt. The program warned of one of its states in HSE06-D3(BJ).", "r²SCAN+rVV10": -0.14, "HSE06-D3(BJ)": -0.23, "rev-vdW-DF2": -0.12, "RPBE": 0.53}], "agreement": {"margin": 0.03, "all methods but RPBE": {"on_each_member's_sign": {"agree": 6, "disagree": 0, "too_close_to_tell": 2}, "on_each_pair's_order": {"agree": 24, "disagree": 2, "too_close_to_tell": 2}}, "all methods": {"on_each_member's_sign": {"agree": 5, "disagree": 2, "too_close_to_tell": 1}, "on_each_pair's_order": {"agree": 19, "disagree": 5, "too_close_to_tell": 4}}, "HSE06-D3(BJ) against r²SCAN+rVV10": {"on_each_member's_sign": {"agree": 6, "disagree": 0, "too_close_to_tell": 2}, "on_each_pair's_order": {"agree": 24, "disagree": 0, "too_close_to_tell": 4}, "mean_difference": -0.0362, "mean_absolute_difference_as_percent_of_the_mean_size": 19.9, "mean_absolute_difference_in_changes_between_members_as_percent_of_their_mean_size": 12.9}, "rev-vdW-DF2 against r²SCAN+rVV10": {"on_each_member's_sign": {"agree": 6, "disagree": 0, "too_close_to_tell": 2}, "on_each_pair's_order": {"agree": 24, "disagree": 0, "too_close_to_tell": 4}, "mean_difference": 0.0562, "mean_absolute_difference_as_percent_of_the_mean_size": 22.7, "mean_absolute_difference_in_changes_between_members_as_percent_of_their_mean_size": 13.8}, "RPBE against r²SCAN+rVV10": {"on_each_member's_sign": {"agree": 5, "disagree": 1, "too_close_to_tell": 2}, "on_each_pair's_order": {"agree": 19, "disagree": 3, "too_close_to_tell": 6}, "mean_difference": 0.5, "mean_absolute_difference_as_percent_of_the_mean_size": 185.2, "mean_absolute_difference_in_changes_between_members_as_percent_of_their_mean_size": 26.6}}}, {"quantity": "the adsorption energy, in eV", "methods_and_checks": ["Plane-wave PAW DFT on slabs in the DFT code, with no zero-point terms. A learned potential proposed the structures, r²SCAN+rVV10 converged them, and any other method is a single point on those. This sort of step missed our check against measurements. Against 3 measured activation energies of hydrides' and HCl's sticking on Si(001) and Ge(001), with zero-point terms added and the lowest of our mechanisms for each, r²SCAN+rVV10 was off by 0.33 eV on average (98% of their mean size), and too low in each. On the same structures the error was 0.26 eV (77%) in HSE06-D3(BJ), 0.21 eV (62%) in rev-vdW-DF2, 0.19 eV (57%) in RPBE. An apparent activation energy of sticking is only a rough measure of the saddle's energy from the gas. RPBE has no dispersion term, so can put a state that dispersion binds, as it does a large adsorbed molecule, far too high. The methods' agreement is therefore also counted without it."], "members": [{"member": "AsH₃(g) → AsH₂* + H*", "note": "Its own record lists a doubt.", "r²SCAN+rVV10": -0.92, "HSE06-D3(BJ)": -1.09, "rev-vdW-DF2": -0.77, "RPBE": -0.37}, {"member": "BH₃(g) → BH₂* + H*", "note": "Its own record lists a doubt. In its lowest product a fragment is also bonded to a further atom of the surface, and other members may have missed such a form. Its reaction energy is for the product in which BH₂ goes to the Ga atom and H to the Si atom, and its other values are for a path on which BH₂ goes to the Si atom and H to the Ga atom.", "r²SCAN+rVV10": -1.73, "HSE06-D3(BJ)": -1.7, "rev-vdW-DF2": -1.58, "RPBE": -1.27}, {"member": "GeH₄(g) → GeH₃* + H*", "r²SCAN+rVV10": -0.4, "HSE06-D3(BJ)": -0.51, "rev-vdW-DF2": -0.35, "RPBE": 0.05}, {"member": "PH₃(g) → PH₂* + H*", "note": "Its own record lists a doubt. Its reaction energy is for the product in which PH₂ goes to the Ga atom and H to the Si atom, and its other values are for a path on which PH₂ goes to the Si atom and H to the Ga atom.", "r²SCAN+rVV10": -1.22, "HSE06-D3(BJ)": -1.32, "rev-vdW-DF2": -1.05, "RPBE": -0.64}, {"member": "SiH₂Cl₂(g) → SiHCl₂* + H*", "note": "Its own record lists a doubt. Its reaction energy is for the product in which SiHCl₂ goes to the Ga atom and H to the Si atom, and its other values are for a path on which SiHCl₂ goes to the Si atom and H to the Ga atom.", "r²SCAN+rVV10": -0.52, "HSE06-D3(BJ)": -0.68, "rev-vdW-DF2": -0.48, "RPBE": 0.13}, {"member": "SiH₃CH₃(g) → SiH₂CH₃* + H*", "note": "Its own record lists a doubt. Its reaction energy is for the product in which SiH₂CH₃ goes to the Ga atom and H to the Si atom, and its other values are for a path on which SiH₂CH₃ goes to the Si atom and H to the Ga atom.", "r²SCAN+rVV10": -0.54, "HSE06-D3(BJ)": -0.68, "rev-vdW-DF2": -0.48, "RPBE": 0.06}, {"member": "SiH₄(g) → SiH₃* + H*", "note": "Its own record lists a doubt. Its reaction energy is for the product in which SiH₃ goes to the Ga atom and H to the Si atom, and its other values are for a path on which SiH₃ goes to the Si atom and H to the Ga atom.", "r²SCAN+rVV10": -0.44, "HSE06-D3(BJ)": -0.57, "rev-vdW-DF2": -0.39, "RPBE": 0.15}, {"member": "Si₂H₆(g) → Si₂H₅* + H*", "note": "Its own record lists a doubt.", "r²SCAN+rVV10": -0.57, "HSE06-D3(BJ)": -0.72, "rev-vdW-DF2": -0.54, "RPBE": 0.08}], "agreement": {"margin": 0.03, "all methods but RPBE": {"on_each_member's_sign": {"agree": 8, "disagree": 0}, "on_each_pair's_order": {"agree": 26, "disagree": 0, "too_close_to_tell": 2}}, "all methods": {"on_each_member's_sign": {"agree": 3, "disagree": 5}, "on_each_pair's_order": {"agree": 21, "disagree": 2, "too_close_to_tell": 5}}, "HSE06-D3(BJ) against r²SCAN+rVV10": {"on_each_member's_sign": {"agree": 8, "disagree": 0}, "on_each_pair's_order": {"agree": 26, "disagree": 0, "too_close_to_tell": 2}, "mean_difference": -0.116, "mean_absolute_difference_as_percent_of_the_mean_size": 15.6, "mean_absolute_difference_in_changes_between_members_as_percent_of_their_mean_size": 12.7}, "rev-vdW-DF2 against r²SCAN+rVV10": {"on_each_member's_sign": {"agree": 8, "disagree": 0}, "on_each_pair's_order": {"agree": 26, "disagree": 0, "too_close_to_tell": 2}, "mean_difference": 0.0875, "mean_absolute_difference_as_percent_of_the_mean_size": 11.0, "mean_absolute_difference_in_changes_between_members_as_percent_of_their_mean_size": 12.7}, "RPBE against r²SCAN+rVV10": {"on_each_member's_sign": {"agree": 3, "disagree": 5}, "on_each_pair's_order": {"agree": 21, "disagree": 2, "too_close_to_tell": 5}, "mean_difference": 0.566, "mean_absolute_difference_as_percent_of_the_mean_size": 71.5, "mean_absolute_difference_in_changes_between_members_as_percent_of_their_mean_size": 17.4}}}, {"quantity": "the reaction energy, in eV", "methods_and_checks": ["Plane-wave PAW DFT on slabs in the DFT code, with no zero-point terms. A learned potential proposed the structures, r²SCAN+rVV10 converged them, and any other method is a single point on those. This sort of step missed our check against measurements. Against 3 measured activation energies of hydrides' and HCl's sticking on Si(001) and Ge(001), with zero-point terms added and the lowest of our mechanisms for each, r²SCAN+rVV10 was off by 0.33 eV on average (98% of their mean size), and too low in each. On the same structures the error was 0.26 eV (77%) in HSE06-D3(BJ), 0.21 eV (62%) in rev-vdW-DF2, 0.19 eV (57%) in RPBE. An apparent activation energy of sticking is only a rough measure of the saddle's energy from the gas. RPBE has no dispersion term, so can put a state that dispersion binds, as it does a large adsorbed molecule, far too high. The methods' agreement is therefore also counted without it."], "members": [{"member": "AsH₃(g) → AsH₂* + H*", "note": "Its own record lists a doubt.", "r²SCAN+rVV10": -1.74, "HSE06-D3(BJ)": -1.81, "rev-vdW-DF2": -1.59, "RPBE": -1.22}, {"member": "BH₃(g) → BH₂* + H*", "note": "Its own record lists a doubt. In its lowest product a fragment is also bonded to a further atom of the surface, and other members may have missed such a form. Its reaction energy is for the product in which BH₂ goes to the Ga atom and H to the Si atom, and its other values are for a path on which BH₂ goes to the Si atom and H to the Ga atom.", "r²SCAN+rVV10": -2.62, "HSE06-D3(BJ)": -2.58, "rev-vdW-DF2": -2.33, "RPBE": -1.97}, {"member": "GeH₄(g) → GeH₃* + H*", "r²SCAN+rVV10": -1.62, "HSE06-D3(BJ)": -1.68, "rev-vdW-DF2": -1.49, "RPBE": -1.11}, {"member": "PH₃(g) → PH₂* + H*", "note": "Its own record lists a doubt. Its reaction energy is for the product in which PH₂ goes to the Ga atom and H to the Si atom, and its other values are for a path on which PH₂ goes to the Si atom and H to the Ga atom.", "r²SCAN+rVV10": -1.54, "HSE06-D3(BJ)": -1.57, "rev-vdW-DF2": -1.39, "RPBE": -1.06}, {"member": "SiH₂Cl₂(g) → SiHCl₂* + H*", "note": "Its own record lists a doubt. Its reaction energy is for the product in which SiHCl₂ goes to the Ga atom and H to the Si atom, and its other values are for a path on which SiHCl₂ goes to the Si atom and H to the Ga atom.", "r²SCAN+rVV10": -1.89, "HSE06-D3(BJ)": -2.04, "rev-vdW-DF2": -1.74, "RPBE": -0.97}, {"member": "SiH₃CH₃(g) → SiH₂CH₃* + H*", "note": "Its own record lists a doubt. Its reaction energy is for the product in which SiH₂CH₃ goes to the Ga atom and H to the Si atom, and its other values are for a path on which SiH₂CH₃ goes to the Si atom and H to the Ga atom.", "r²SCAN+rVV10": -1.49, "HSE06-D3(BJ)": -1.58, "rev-vdW-DF2": -1.36, "RPBE": -0.84}, {"member": "SiH₄(g) → SiH₃* + H*", "note": "Its own record lists a doubt. Its reaction energy is for the product in which SiH₃ goes to the Ga atom and H to the Si atom, and its other values are for a path on which SiH₃ goes to the Si atom and H to the Ga atom.", "r²SCAN+rVV10": -1.43, "HSE06-D3(BJ)": -1.49, "rev-vdW-DF2": -1.29, "RPBE": -0.95}, {"member": "Si₂H₆(g) → Si₂H₅* + H*", "note": "Its own record lists a doubt.", "r²SCAN+rVV10": -1.9, "HSE06-D3(BJ)": -2.07, "rev-vdW-DF2": -1.69, "RPBE": -1.0}], "agreement": {"margin": 0.03, "all methods but RPBE": {"on_each_member's_sign": {"agree": 8, "disagree": 0}, "on_each_pair's_order": {"agree": 26, "disagree": 0, "too_close_to_tell": 2}}, "all methods": {"on_each_member's_sign": {"agree": 8, "disagree": 0}, "on_each_pair's_order": {"agree": 18, "disagree": 7, "too_close_to_tell": 3}}, "HSE06-D3(BJ) against r²SCAN+rVV10": {"on_each_member's_sign": {"agree": 8, "disagree": 0}, "on_each_pair's_order": {"agree": 26, "disagree": 0, "too_close_to_tell": 2}, "mean_difference": -0.0738, "mean_absolute_difference_as_percent_of_the_mean_size": 4.7, "mean_absolute_difference_in_changes_between_members_as_percent_of_their_mean_size": 18.8}, "rev-vdW-DF2 against r²SCAN+rVV10": {"on_each_member's_sign": {"agree": 8, "disagree": 0}, "on_each_pair's_order": {"agree": 26, "disagree": 0, "too_close_to_tell": 2}, "mean_difference": 0.169, "mean_absolute_difference_as_percent_of_the_mean_size": 9.5, "mean_absolute_difference_in_changes_between_members_as_percent_of_their_mean_size": 13.4}, "RPBE against r²SCAN+rVV10": {"on_each_member's_sign": {"agree": 8, "disagree": 0}, "on_each_pair's_order": {"agree": 19, "disagree": 7, "too_close_to_tell": 2}, "mean_difference": 0.639, "mean_absolute_difference_as_percent_of_the_mean_size": 35.9, "mean_absolute_difference_in_changes_between_members_as_percent_of_their_mean_size": 49.6}}}]}